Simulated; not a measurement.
{"formula": "Ag5F8", "space_group": "C2/m", "property": "relaxed structure and formation energy", "method": {"name": "r²SCAN", "program": "dft", "known_error": "On oxides and halides in our tests, it missed measured formation enthalpies by 0.07 eV per atom and volumes by 1% on average. Its competing phases and elements may have used any of our builds. Put on one zero, their energies agreed within 0.13 meV per atom in nine of ten, but about one magnetic run in fifty ended in another state."}, "notes": ["DFT took every step of the relaxation. No distortion of lower symmetry was looked for, except any that an order of spins or orbitals brings, so the crystal may be unstable against one.", "The hull is built from a list of measured and predicted phases of these elements, in the same method. Most of those were relaxed by a learned potential and then loosely by DFT, which in a few left the potential's cell as it was.", "In our tests the cohesive energies of 22 transition metals missed by 0.4 eV per atom on average, and a compound carries its elements' errors in proportion.", "The states at the Fermi level are averaged over about 0.1 eV.", "A label such as Ag1 counts that element's sites, in the structure's order.", "The formation energy is relative to fcc Ag and F₂ molecules.", "Without a U, r²SCAN can turn an insulating oxide or halide with moments into a metal.", "r²SCAN can give a metal moments that are too large, or that the real one lacks, and can choose the wrong order."], "caution": "Some of these results are doubtful; see the notes after them.", "structure": {"cell": {"a": 9.536, "b": 7.139, "c": 7.922, "beta": 132.01}, "sites": [["Ag", "2a", 0, 0, 0], ["Ag", "4h", 0, 0.2364, 0.5], ["Ag", "4i", 0.4184, 0, 0.0947], ["F", "4i", 0.205, 0, 0.6801], ["F", "4i", 0.3366, 0, 0.3155], ["F", "8j", 0.0498, 0.2052, 0.8643]], "relaxed_in": "r²SCAN", "before_relaxation": {"source": "a calculated one from the Alexandria database", "space_group": "C2/m", "cell": {"a": 11.443, "b": 6.994, "c": 8.02, "beta": 127.41}, "sites": [["Ag", "2a", 0, 0, 0], ["Ag", "4h", 0, 0.2452, 0.5], ["Ag", "4i", 0.2971, 0, 0.0014], ["F", "4i", 0.1573, 0, 0.6459], ["F", "4i", 0.3567, 0, 0.3292], ["F", "8j", 0.0807, 0.2118, 0.9115]]}}, "values": {"formation_energy_eV_per_atom": -1.226, "energy_above_hull_meV_per_atom": 55, "cohesive_energy_eV_per_atom": 2.87, "band_gap_eV": 0.0, "states_at_fermi_level_per_eV_per_atom": 0.23, "unenhanced_sommerfeld_coefficient_mJ_per_K2_per_mol_of_atoms": 0.54, "density_g_per_cm3": 5.73, "volume_Å3_per_atom": 15.41, "magnetic_order": "ferrimagnetic", "kind_of_order_is_decided_in_this_method": false, "net_moment_μB_per_formula_unit": 1.0, "dimensions_of_bonding": 3, "is_polar": false, "nearest_neighbours_Å": {"Ag–F": 2.05}, "neighbours": {"Ag1": "6 F (4 at 2.05 and 2 at 2.41 Å) [AgF₆ octahedron, uneven bonds, angles 86 to 94°]", "Ag2": "6 F (2 at 2.23, 2 at 2.25 and 2 at 2.60 Å)", "Ag3": "5 F (4 at 2.12 to 2.45 and 1 at 2.74 Å) and 1 Ag at 2.79 Å [2 more F at 3.04 Å]", "F1": "4 Ag (2 at 2.23, 1 at 2.45 and 1 at 2.74 Å)", "F2": "4 Ag (2 at 2.25, 1 at 2.34 and 1 at 2.41 Å)", "F3": "3 Ag (1 at 2.05, 1 at 2.12 and 1 at 2.60 Å, the nearest two 133° apart)"}, "lowest_mixture_of_other_formulas": [{"formula": "Ag3F4", "space_group": "I-42d", "share_of_atoms": 0.538, "formation_energy_eV_per_atom": -1.241, "structure_is_by_analogy": true}, {"formula": "AgF2", "space_group": "Pbca", "share_of_atoms": 0.462, "formation_energy_eV_per_atom": -1.328, "structure_is_from": "the Materials Project"}], "energy_above_that_mixture_meV_per_atom": 55, "lower_form_from_a_second_start": {"space_group": "C2/m", "cell": {"a": 10.217, "b": 7.198, "c": 7.954, "beta": 138.38}, "sites": [["Ag", "2a", 0, 0, 0], ["Ag", "4h", 0, 0.2237, 0.5], ["Ag", "4i", 0.5457, 0, 0.242], ["F", "4i", 0.2486, 0, 0.7544], ["F", "4i", 0.3378, 0, 0.2375], ["F", "8j", -0.0508, 0.2043, 0.7607]]}}, "notes_on_the_results": {"notes": ["A second start reached a lower form with another magnetic state, so the kind of order isn't decided.", "The crystal's relaxation moved far from the starting structure.", "Through its 6 F, Ag1 shares corners with 14 Ag (Ag–F–Ag 96 to 135°). Through its 6 F, Ag2 shares edges with 4 Ag, and corners with 8 Ag (Ag–F–Ag 116 to 135°). Through its 5 F, Ag3 shares edges with 3 Ag, and corners with 7 Ag (Ag–F–Ag 96 to 133°).", "Started from a learned potential's guess instead, DFT relaxes the crystal into another form, with space group C2/m and 14.94 Å³ per atom, which is 21 meV per atom lower, and which the energy above the hull doesn't count. That form is antiferromagnetic, with moments of up to 0.43 μB within atomic spheres.", "Neighbours in that form: Ag1 has 6 F (4 at 2.14 and 2 at 2.39 Å) [AgF₆ octahedron, uneven bonds, angles 87 to 93°]. Ag2 has 6 F (2 at 2.34, 2 at 2.43 and 2 at 2.49 Å). Ag3 has 5 F (4 at 2.08 to 2.13 and 1 at 2.58 Å) [AgF₅ square pyramid]. F1 has 4 Ag (1 at 2.08, 2 at 2.34 and 1 at 2.58 Å). F2 has 4 Ag (1 at 2.10, 1 at 2.39 and 2 at 2.43 Å). F3 has 3 Ag (1 at 2.13, 1 at 2.14 and 1 at 2.49 Å, the nearest two 135° apart). The shortest Ag–Ag distance is 3.13 Å.", "The other values and the later notes are of the crystal, and not of that form.", "The magnetic order is undecided, since the lowest states are too close to rank with confidence.", "It has no gap, as the valence and conduction bands overlap, by at least 0.23 eV."]}, "run_times": {"relaxation_and_ground_state": ["The learned potential PET-MAD, first guess at the structure, which DFT may not use (13 atoms): 16 s on 4 vCPUs (AMD EPYC).", "r²SCAN single point, 2 runs (13 atoms, 45 k-points, spin-polarised): 2.7 to 3.1 min each on 4 vCPUs (AMD EPYC).", "r²SCAN single point, 8 runs (spin-polarised, light settings): from 21 s (26 atoms, 48 k-points) to 80 s (13 atoms, 100 k-points) on 16 vCPUs (AMD EPYC), summing to 6.4 min.", "r²SCAN relaxation, 5 runs (spin-polarised): from 8 s (13 atoms, 72 k-points, 2 steps) to 63 s (26 atoms, 108 k-points, 8 steps) on 16 vCPUs (AMD EPYC), summing to 2.9 min.", "r²SCAN single point, 27 runs (spin-polarised): from 7 s (13 atoms, 150 k-points, light settings) to 40 s (26 atoms, 252 k-points) on 16 vCPUs (AMD EPYC), summing to 7.7 min.", "r²SCAN single point, 9 runs (13 atoms, light settings): from 11 s (105 k-points) to 24 s (105 k-points, spin-polarised) on 4 vCPUs (AMD EPYC), summing to 2.6 min.", "r²SCAN single point with band energies, 5 runs (13 atoms, 504 k-points, spin-polarised): from 27 s (bands at 15 k-points) to 46 s (bands at 334 k-points) on 16 vCPUs (AMD EPYC), summing to 2.8 min.", "Together these used 5.9 vCPU-hours."]}}